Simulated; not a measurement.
{"formula": "LaAu5S4", "space_group": "P-1", "property": "effective masses", "method": {"name": "r²SCAN without spin–orbit coupling or phonons, as the bare bands' conductivity masses, averaged over each edge's carriers at 300 K", "program": "The DFT code and BoltzTraP2 26.3.1", "known_error": "In our tests against HSE06 with spin–orbit coupling, r²SCAN's mean masses were 8% off for the electrons of 12 semiconductors and 13% off for the holes of nine, which were mostly too light."}, "notes": ["A carrier's mass is the harmonic mean over directions.", "The distance to the next band is the least at one k-point, among the states within 0.1 eV of the edge.", "Spin–orbit coupling on its heavy atoms can change the masses markedly.", "Coordinates of k are in the reciprocal axes of the conventional cell.", "The remaining notes are on the crystal's structure and ground state.", "The gap in r²SCAN is typically 20 to 30% too narrow, by our tests.", "With spin–orbit coupling a gap in r²SCAN is usually too narrow, so it needn't be nearer the real one than the gap without."], "caution": "Some of these results are doubtful; see the notes after them.", "values": {"electron_mass_mₑ": 0.42, "electron_masses_by_direction_mₑ": {"at 24° from [1−10]": 0.29, "at 16° from the normal to the ab plane": 0.36, "at 8° from [110]": 1.1}, "electron_density_of_states_mass_mₑ": 0.75, "effective_density_of_conduction_states_at_300_K_per_cm3": 1.6e+19, "conduction_bottom_at": "near k = (0.44, 0.27, −0.33)", "distance_to_the_next_conduction_band_eV": 0.39, "hole_mass_mₑ": 0.91, "hole_masses_by_direction_mₑ": {"at 19° from a": 0.49, "at 11° from [1−10]": 0.91, "at 4° from the normal to the ab plane": 6.6}, "hole_density_of_states_mass_mₑ": 2.0, "effective_density_of_valence_states_at_300_K_per_cm3": 7.2e+19, "valence_top_at": "near k = (0.04, 0.47, 0.17)", "distance_to_the_next_valence_band_eV": 0.62}, "structure": {"cell": {"a": 4.51, "b": 7.112, "c": 7.604, "alpha": 74.98, "beta": 88.55, "gamma": 86.12}, "sites": [["La", "1a", 0, 0, 0], ["Au", "1b", 0, 0, 0.5], ["Au", "2i", 0.1697, 0.5159, 0.7952], ["Au", "2i", 0.4412, 0.2674, 0.5114], ["S", "2i", 0.1875, 0.2289, 0.2496], ["S", "2i", 0.4939, 0.2425, 0.8207]], "relaxed_in": "r²SCAN", "starting_structure": "a calculated one from the Alexandria database"}, "ground_state": {"method": "r²SCAN", "program": "dft", "energy_above_hull_meV_per_atom": 89, "magnetic_order": "none"}, "notes_on_the_results": {"notes": ["HSE06 puts the valence top at zone-boundary point k = (0, 0.5, 0.5), so the holes' masses may differ from these."]}, "run_times": {"this_property": ["r²SCAN single point with band energies, 5 runs (10 atoms, 45 k-points): from 10 s (bands at 122 k-points) to 14 s (bands at 320 k-points) on 16 vCPUs (AMD EPYC), summing to 62 s.", "r²SCAN single point with band energies (10 atoms, 45 k-points, bands at 2 k-points): 12 s on 4 vCPUs (AMD EPYC).", "BoltzTraP2, band interpolation and Boltzmann transport (10 atoms, 3 bands, 615 irreducible k-points): 7 s on 4 vCPUs (AMD EPYC).", "Together these used 18 vCPU-minutes."]}}